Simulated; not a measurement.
{"material": "amorphous SiO₂/largely crystalline HfO₂ with an oxide layer of 75% Ga and 25% Pr", "family": "dipole layers between amorphous silica and largely crystalline hafnia", "design": {"dopant": "Ga", "codopant": "Pr", "share": 25}, "added_cations_1e14_per_cm2": {"Ga": 5.44, "Pr": 1.81}, "method": "Learned potentials made this structure. NEP89 quenched the two films, and PET-MAD relaxed them, and then, with every mass set to 25 u, melted the middle of the stack at 5000 K, held it at 3200 K for 4.5 ps, cooled it to 1400 K in 9 ps and then to 100 K, and relaxed it. r²SCAN in our DFT code at 500 eV (PAW, Γ point, dipole correction) then relaxed it for up to 12 steps, towards 0.12 eV/Å. Atoms tagged 0 stayed where the potentials put them, and those tagged 2 moved as one body. The undoped stacks' and crystalline oxides' values were calculated beforehand in our DFT code, with the same PAW files. A threshold shift is the vacuum step of a blank, which is the same stack with a layer of HfO₂, less this stack's. The learned potential is poor for open 4f shells, so it melted La in place of Pr, and only the DFT relaxation tells the two apart. There Pr is trivalent, with its 4f electrons held in the core, so their levels are left out of the gap.", "check_against_measurements": "This method missed its check: for six elements, differences between mean shifts were 0.32 V off, where 0.25 was allowed and predicting no change gives 0.44. That supports a large change's direction, and not its size. The other quantities are unchecked. No measured shift was compared for Ga. No measured shift was compared for Pr.", "limits": "There is no silicon channel, gate metal or fixed charge, and the layer was put at the interface by hand. The potentials have no explicit long-range electrostatics. PET-MAD's energies favour large dipoles more than r²SCAN's do, so it probably exaggerates differences between layers. The slab's free faces can set its gap. The melt's height is fixed by an assumed volume for each oxide, which the added thickness mostly repeats.", "note": "This is one small glass. Its step scatters from glass to glass by 0.6 to 1.2 V, depending on the layer, so only the mean of many is a prediction. A state's shares are as our DFT code divides it among the atoms, and another division would give other shares.", "caution": "Some of these results are doubtful; see the notes after them.", "zero_of_the_shifts": "The blank only adds HfO₂ to HfO₂, which should shift nothing, yet its vacuum step lies 0.26 ± 0.05 V from that of the stack with no layer, for an unknown cause. So the zero of these shifts is unsure by about that much, and those from the blank were mostly more negative than the measured ones. This layer's mean shift is negative from the blank and positive from the stack with no layer, so the calculation doesn't show which way it moves a threshold.", "threshold_shift_of_all_cells_V": {"mean": -0.034, "standard_error": 0.068, "cells": 127, "mean_from_the_stack_with_no_layer": 0.227}, "r2SCAN": {"vacuum_step_hafnia_less_silica_eV": -2.114, "slab_gap_eV": 4.069, "highest_filled_state_shares": {"O": 0.96, "Si": 0.03, "Hf": 0.01, "Ga": 0.01, "Pr": 0.0}, "lowest_empty_state_shares": {"O": 0.42, "Si": 0.0, "Hf": 0.56, "Ga": 0.01, "Pr": 0.01}, "threshold_shift_V": 0.969, "largest_force_left_eV_per_angstrom": 0.074, "dopants": {"Ga": {"effective_coordination_number": 3.96, "oxygen_bond_angstrom": 1.852, "share_of_its_oxygens_on_Si": 0.52, "share_of_its_oxygens_on_Hf": 0.57}, "Pr": {"effective_coordination_number": 6.39, "oxygen_bond_angstrom": 2.454, "share_of_its_oxygens_on_Si": 0.15, "share_of_its_oxygens_on_Hf": 0.77}}, "Si_O_Si_bridges": 39, "oxygens_on_one_Si": 18, "O_O_bonds": 0}, "structure_from_the_learned_potentials": {"cell_angstrom": [10.5, 10.5, 29.0], "elements": "O O O O O O O O O Si O O Si Si O Si Si Si O O O O O O O Si O O O O O Si O O O O O O O O O O Si Si Si O Si O O O Si O O O Si Si O O Si Si Si O Si O Si Si O O Si O Si Si O Hf O O Hf Hf Hf O O Hf Hf O O O O Hf O O O O Hf Hf Hf Hf Hf O O O O Hf Hf O O O Hf O Hf O O O Hf Hf O O Hf O O Hf O Hf O O O Hf Hf O O O O O O Hf O O O O O O O O O O O O O O Ga Ga O Pr O O O O Ga O Ga Ga Pr O Ga O", "tags": "01101110110101000101001000100111001000011100110111111101000100000100111121112212122111121122111111222112222212221121222222121221111122122212111111111111111111111111", "positions_angstrom": [[2.528, 2.356, 7.89], [2.675, 8.28, 11.274], [6.85, 0.346, 12.039], [9.384, 2.866, 5.618], [2.863, 0.706, 11.809], [2.898, 3.407, 11.745], [3.829, 0.145, 19.915], [5.701, 1.542, 8.276], [5.168, 2.47, 11.02], [2.406, 8.626, 9.691], [9.777, 0.232, 5.887], [0.369, 9.749, 15.939], [1.121, 2.605, 8.664], [7.289, 8.151, 17.315], [4.651, 5.591, 5.348], [5.046, 5.304, 8.502], [5.757, 1.38, 6.663], [10.038, 9.472, 9.809], [10.267, 6.33, 7.703], [2.368, 4.075, 15.841], [6.161, 8.542, 8.005], [0.676, 4.146, 8.508], [4.812, 9.574, 13.439], [8.3, 8.687, 6.336], [2.06, 7.514, 8.488], [2.782, 2.344, 6.272], [4.729, 3.561, 13.567], [6.246, 7.569, 5.562], [6.214, 5.723, 7.47], [9.192, 10.485, 10.745], [9.811, 7.933, 10.278], [9.312, 6.558, 10.952], [2.756, 3.814, 5.584], [6.211, 10.37, 6.188], [7.496, 1.983, 10.066], [10.495, 1.789, 7.823], [9.468, 9.701, 8.342], [2.093, 6.323, 6.179], [4.251, 1.66, 6.05], [3.857, 9.168, 9.137], [1.224, 2.124, 10.186], [1.919, 9.36, 14.086], [6.706, 8.83, 6.508], [8.045, 3.649, 6.204], [6.331, 10.289, 13.452], [4.992, 5.131, 11.509], [3.29, 5.213, 6.166], [10.103, 10.475, 13.503], [1.151, 9.685, 9.725], [4.749, 6.646, 9.322], [4.491, 3.673, 11.924], [5.758, 4.016, 9.167], [8.844, 1.984, 12.365], [7.803, 6.728, 11.559], [1.117, 7.121, 7.217], [8.091, 1.063, 11.264], [1.428, 1.684, 5.623], [7.371, 4.934, 5.376], [9.78, 4.975, 8.469], [2.013, 2.041, 11.605], [6.162, 5.963, 5.865], [6.855, 2.518, 6.227], [9.676, 9.382, 6.771], [8.59, 4.231, 7.644], [10.389, 1.69, 6.191], [5.191, 8.24, 9.285], [3.717, 4.89, 7.697], [0.492, 8.458, 6.526], [10.048, 1.606, 13.384], [9.262, 5.322, 9.935], [6.001, 2.476, 9.603], [0.267, 9.273, 14.351], [3.542, 9.015, 23.652], [5.001, 9.534, 18.679], [7.56, 3.116, 16.446], [8.32, 5.004, 14.458], [1.793, 2.614, 23.222], [1.793, 7.863, 23.22], [3.584, 4.059, 17.741], [7.044, 6.574, 23.588], [4.362, 7.21, 15.239], [3.542, 5.199, 22.121], [5.293, 7.862, 23.22], [10.019, 4.697, 16.715], [6.544, 9.562, 16.955], [4.693, 5.814, 17.402], [6.335, 7.798, 18.633], [0.046, 10.449, 22.121], [1.164, 8.147, 18.46], [2.945, 1.343, 14.937], [0.04, 3.764, 23.645], [5.292, 9.329, 21.832], [1.493, 1.524, 19.489], [5.355, 2.08, 19.628], [5.304, 6.099, 19.422], [10.358, 9.498, 17.927], [3.294, 7.302, 16.866], [4.706, 3.222, 16.282], [0.044, 6.575, 23.588], [3.544, 1.324, 23.594], [1.793, 4.078, 21.83], [6.945, 1.163, 16.565], [2.355, 10.417, 15.988], [8.795, 9.333, 21.828], [1.795, 1.352, 21.64], [8.796, 6.604, 21.634], [8.793, 2.612, 23.215], [0.044, 9.016, 23.646], [8.607, 1.141, 19.545], [7.04, 3.763, 23.641], [5.29, 1.35, 21.634], [7.044, 1.323, 23.585], [8.503, 6.769, 13.577], [1.802, 6.624, 19.589], [5.293, 6.601, 21.637], [0.92, 2.185, 12.792], [5.291, 2.613, 23.215], [8.792, 4.081, 21.827], [8.798, 1.353, 21.632], [0.042, 5.198, 22.12], [1.795, 6.6, 21.637], [7.043, 10.447, 22.119], [8.69, 0.58, 17.612], [3.543, 3.766, 23.648], [3.742, 9.356, 16.959], [7.042, 5.198, 22.12], [3.543, 10.448, 22.126], [0.208, 5.49, 19.967], [7.074, 5.445, 20.021], [10.44, 10.45, 19.845], [9.822, 2.209, 14.85], [3.455, 5.397, 20.042], [1.796, 9.327, 21.828], [8.794, 7.865, 23.216], [7.077, 7.15, 16.048], [3.543, 6.573, 23.592], [0.043, 1.324, 23.592], [5.29, 4.08, 21.826], [3.103, 2.602, 19.067], [7.043, 9.014, 23.645], [7.362, 2.647, 19.467], [2.132, 5.582, 17.869], [10.295, 2.532, 19.347], [8.829, 8.233, 17.777], [1.668, 7.027, 15.786], [9.876, 7.975, 14.325], [5.409, 1.078, 17.9], [1.498, 0.544, 17.742], [5.818, 8.001, 14.617], [3.518, 3.012, 14.842], [5.781, 8.308, 10.795], [8.893, 4.552, 18.936], [6.442, 0.871, 14.677], [6.296, 6.566, 13.497], [6.848, 0.08, 19.944], [7.221, 8.987, 13.934], [1.109, 5.385, 16.221], [10.016, 6.238, 12.354], [3.106, 9.566, 12.528], [9.065, 3.685, 15.504], [6.04, 4.934, 15.353], [3.827, 7.769, 19.015], [5.915, 6.681, 11.633], [5.252, 3.948, 18.922]]}, "structure_after_r2SCAN": {"cell_angstrom": [10.5, 10.5, 29.0], "elements": "O O O O O O O O O Si O O Si Si O Si Si Si O O O O O O O Si O O O O O Si O O O O O O O O O O Si Si Si O Si O O O Si O O O Si Si O O Si Si Si O Si O Si Si O O Si O Si Si O Hf O O Hf Hf Hf O O Hf Hf O O O O Hf O O O O Hf Hf Hf Hf Hf O O O O Hf Hf O O O Hf O Hf O O O Hf Hf O O Hf O O Hf O Hf O O O Hf Hf O O O O O O Hf O O O O O O O O O O O O O O Ga Ga O Pr O O O O Ga O Ga Ga Pr O Ga O", "tags": "01101110110101000101001000100111001000011100110111111101000100000100111121112212122111121122111111222112222212221121222222121221111122122212111111111111111111111111", "positions_angstrom": [[2.528, 2.356, 7.89], [2.7, 8.27, 11.236], [6.853, 0.346, 11.977], [9.384, 2.866, 5.618], [2.853, 0.715, 11.796], [2.869, 3.401, 11.663], [3.759, 0.087, 19.818], [5.701, 1.542, 8.276], [5.169, 2.466, 10.998], [2.403, 8.634, 9.664], [9.777, 0.232, 5.887], [0.323, 9.72, 15.863], [1.121, 2.605, 8.664], [7.206, 8.133, 17.171], [4.651, 5.591, 5.348], [5.046, 5.304, 8.502], [5.757, 1.38, 6.663], [10.035, 9.466, 9.808], [10.267, 6.33, 7.703], [2.298, 4.061, 15.74], [6.161, 8.542, 8.005], [0.676, 4.146, 8.508], [4.797, 9.567, 13.404], [8.3, 8.687, 6.336], [2.06, 7.514, 8.488], [2.782, 2.344, 6.272], [4.67, 3.581, 13.506], [6.246, 7.569, 5.562], [6.214, 5.723, 7.47], [9.204, 10.498, 10.735], [9.808, 7.934, 10.296], [9.267, 6.56, 10.946], [2.756, 3.814, 5.584], [6.211, 10.37, 6.188], [7.508, 2.004, 10.035], [10.495, 1.789, 7.823], [9.468, 9.701, 8.342], [2.093, 6.323, 6.179], [4.251, 1.66, 6.05], [3.835, 9.192, 9.08], [1.181, 2.092, 10.176], [1.87, 9.339, 14.006], [6.706, 8.83, 6.508], [8.045, 3.649, 6.204], [6.344, 10.272, 13.381], [4.924, 5.13, 11.426], [3.29, 5.213, 6.166], [10.074, 10.514, 13.472], [1.147, 9.685, 9.729], [4.765, 6.66, 9.321], [4.454, 3.674, 11.859], [5.769, 4.018, 9.152], [8.832, 2.018, 12.323], [7.736, 6.758, 11.485], [1.117, 7.121, 7.217], [8.1, 1.079, 11.226], [1.428, 1.684, 5.623], [7.371, 4.934, 5.376], [9.78, 4.975, 8.469], [1.985, 2.037, 11.582], [6.162, 5.963, 5.865], [6.855, 2.518, 6.227], [9.676, 9.382, 6.771], [8.59, 4.231, 7.644], [10.389, 1.69, 6.191], [5.17, 8.274, 9.262], [3.717, 4.89, 7.697], [0.492, 8.458, 6.526], [10.025, 1.642, 13.354], [9.261, 5.321, 9.933], [6.009, 2.481, 9.586], [0.214, 9.269, 14.276], [3.469, 8.933, 23.547], [4.938, 9.479, 18.578], [7.482, 3.149, 16.419], [8.164, 5.026, 14.398], [1.72, 2.532, 23.117], [1.72, 7.782, 23.114], [3.511, 4.002, 17.638], [6.971, 6.492, 23.483], [4.296, 7.127, 15.148], [3.469, 5.118, 22.016], [5.22, 7.781, 23.115], [9.924, 4.716, 16.649], [6.462, 9.556, 16.86], [4.626, 5.744, 17.3], [6.259, 7.728, 18.476], [-0.027, 10.368, 22.016], [1.065, 8.083, 18.398], [2.908, 1.31, 14.882], [-0.033, 3.683, 23.54], [5.218, 9.248, 21.727], [1.413, 1.46, 19.391], [5.267, 2.029, 19.535], [5.246, 6.031, 19.316], [10.3, 9.441, 17.823], [3.237, 7.252, 16.776], [4.643, 3.174, 16.186], [-0.03, 6.494, 23.483], [3.471, 1.243, 23.489], [1.72, 3.997, 21.725], [6.872, 1.177, 16.502], [2.306, 10.378, 15.906], [8.722, 9.252, 21.723], [1.722, 1.27, 21.535], [8.723, 6.523, 21.529], [8.72, 2.53, 23.11], [-0.029, 8.935, 23.541], [8.524, 1.044, 19.444], [6.967, 3.681, 23.536], [5.216, 1.269, 21.529], [6.971, 1.242, 23.48], [8.361, 6.819, 13.541], [1.716, 6.542, 19.488], [5.22, 6.52, 21.531], [0.915, 2.209, 12.787], [5.218, 2.531, 23.11], [8.719, 4.0, 21.722], [8.725, 1.272, 21.527], [-0.031, 5.117, 22.015], [1.722, 6.519, 21.531], [6.97, 10.365, 22.014], [8.608, 0.566, 17.501], [3.47, 3.684, 23.542], [3.683, 9.298, 16.855], [6.969, 5.117, 22.014], [3.47, 10.366, 22.02], [0.128, 5.4, 19.87], [7.012, 5.374, 19.908], [10.358, 10.38, 19.752], [9.763, 2.264, 14.806], [3.386, 5.34, 19.942], [1.723, 9.246, 21.723], [8.721, 7.784, 23.111], [6.997, 7.147, 15.896], [3.47, 6.492, 23.486], [-0.03, 1.242, 23.486], [5.217, 3.998, 21.72], [2.996, 2.557, 18.962], [6.97, 8.933, 23.54], [7.282, 2.556, 19.376], [2.058, 5.529, 17.77], [10.204, 2.452, 19.254], [8.746, 8.232, 17.626], [1.594, 7.02, 15.728], [9.788, 8.002, 14.246], [5.314, 1.046, 17.813], [1.439, 0.48, 17.662], [5.671, 8.013, 14.45], [3.448, 2.989, 14.754], [5.731, 8.365, 10.775], [8.829, 4.409, 18.826], [6.469, 0.853, 14.6], [6.169, 6.565, 13.38], [6.778, -0.024, 19.839], [7.183, 8.935, 13.83], [1.029, 5.364, 16.131], [9.903, 6.226, 12.376], [3.072, 9.567, 12.482], [8.948, 3.727, 15.424], [5.903, 4.974, 15.237], [3.761, 7.715, 18.921], [5.848, 6.682, 11.513], [5.168, 3.888, 18.833]]}, "notes_on_the_results": {"known_limit": "Where our DFT code holds a lanthanide's 4f shell in the core, it uses pslibrary's PAW files with an added f projector. That projector was set by agreement with VASP, so a repeat in VASP isn't wholly independent. "}, "run_times": ["melt and quench of 2 cells with the learned potential PET-MAD, 64 runs (164 atoms): 2,189 to 5,315 s each on 4 vCPUs (AMD EPYC, Intel Xeon).", "r²SCAN relaxation in our DFT code, 127 runs (164 atoms): 112 to 1,288 s each on 16 vCPUs (AMD EPYC, Intel Xeon).", "HSE06 single point in our DFT code, 4 runs (164 atoms): 423 to 804 s each on 16 vCPUs (AMD EPYC, Intel Xeon).", "r²SCAN relaxation in our DFT code (164 atoms): 599 s on 16 vCPUs (AMD EPYC)."]}